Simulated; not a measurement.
{"material": "P-3m1 Ni₂In₃(0001) on P-3m1 SiTe₂(0001)", "family": "joints between two conductors", "design": {"substrate": "SiTe2", "film": "Ni2In3", "fit": 1}, "method": "One abrupt interface between two stoichiometric slabs in vacuum, at 0 K, with the film strained to the substrate. Indices are on the axes of each space group's standard setting. Each crystal was relaxed beforehand in r²SCAN+rVV10 in VASP. The learned potential PET-MAD ranked its faces and endings, and with D3 chose the arrangement, and but for magnetic metals and some other magnets set the film's thinning and inner displacements and each slab's far face, which DFT holds as they are. r²SCAN+rVV10 in our DFT code (PAW, 480 eV, dipole correction) relaxed up to 6 Å on each side of the interface, and the same atoms of each slab alone, for up to three pairs of endings. The values are those of the pair with the highest work of separation less the cost of its two cuts, which is the potential's less what the bare slabs gain in DFT.", "check_against_measurements": {"summary": "The works were compared with published values for 30 pairs. The 6 pairs of solid elements, whose values rest on estimated surface energies, were 0.27 J/m² off (root mean square), but the 24 of a metal on a carbide, nitride or boride, mostly measured as liquid drops and then raised by 28% (the median by which the solid metals' calculated surface energies exceed their liquids' measured surface tensions), were 1.3 J/m² too high on average, and their differences hardly beat predicting none (1.15 against 1.26 J/m²). The work functions of 41 faces, nearly all of elements, were 0.31 eV off, and 0.11 eV too low on average. Works between other compounds, and the distance, are unchecked. About a fifth of the library was added after this comparison: most of its magnets, ordered alloys and semimetals, every crystal of over 24 atoms, and those with Pr, Nd or a noble gas.", "properties": {"work of separation": {"bar": "missed, with an error in a change of 1.18 J/m², against a bar of 0.45 and 1.44 for predicting no change", "least_change_taken_as_resolved": "1.45 J/m²"}, "contact potential": {"bar": "missed, with an error in a change of 0.41 eV, against a bar of 0.30 and 0.82 for predicting no change", "least_change_taken_as_resolved": "0.45 eV"}}}, "warnings": ["Nothing tests how far the two crystals would react in time, or whether this interface could be grown. Other faces, endings or oxygen contents can give very different values."], "substrate": {"formula": "SiTe2", "space_group": "P-3m1", "lattice_lengths_A": [3.786, 3.786, 6.783], "face": "(0001)", "cells_in_the_ending": 1, "outer_planes_before_relaxing": "Te, Si at 1.6 Å", "on_the_relaxed_bare_face": "each element's outermost atom lies at a depth of 0.0 Å for Te and 1.6 Å for Si", "bare_work_function_eV": 5.05}, "film": {"formula": "Ni2In3", "space_group": "P-3m1", "lattice_lengths_A": [4.377, 4.377, 5.264], "face": "(0001)", "cells_in_the_ending": 1, "outer_planes_before_relaxing": "In, Ni at 1.1 Å, In at 1.9 Å, Ni at 2.6 Å", "on_the_relaxed_bare_face": "each element's outermost atom lies at a depth of 0.0 Å for In and 1.1 Å for Ni", "note": "The lattice lengths are the unstrained crystal's, and the bare levels the strained film's.", "bare_work_function_eV": 4.35}, "fit": "3 cells of Ni₂In₃(0001) on 4 of SiTe₂(0001), with [01-10] along [11-20], in 49.7 Å² and 69 atoms; the film is strained by −0.1% and −0.1% in the plane and +0.3% along its normal", "values": {"work_of_separation_J_per_m2": 0.95, "shortest_distance_across_A": 2.82, "contact_potential_eV": -0.7}, "standard_errors": {}, "definitions": {"work_of_separation_J_per_m2": "The energy to part the interface into two relaxed slabs, with the film still strained.", "shortest_distance_across_A": "The shortest distance between an atom of the substrate and one of the film.", "contact_potential_eV": "The film's work function less the substrate's, on the bare faces that join."}, "search": ["the learned potential PET-MAD, with D3's dispersion, relaxed 32 placings, and has a work of separation of 1.01 J/m² for this one", "SiTe₂ ends, before relaxing and in one cell of its face, in Te, Si at 1.6 Å", "Ni₂In₃ ends, before relaxing and in one cell of its face, in In, Ni at 1.1 Å, In at 1.9 Å, Ni at 2.6 Å"], "other_endings": [], "bonding": "shortest distance across 2.82 Å (In–Te, the film's atom first); contacts within 1.17 times their covalent radii and 0.7 Å of both atoms' shortest: In–Te 12.1 per nm² at 2.82–3.12 Å", "structure": {"cell_A": [[7.572, 0.0, 0.0], [-3.786, 6.557, 0.0], [0.0, 0.0, 40.32]], "symbols": "Te Si Te Te Si Te Te Si Te Te Si Te Te Si Te Te Si Te Te Si Te Te Si Te In Ni In Ni In In Ni In Ni In In Ni In Ni In In Ni In Ni In In Ni In Ni In In Ni In Ni In In Ni In Ni In In Ni In Ni In In Ni In Ni In", "substrate_atoms": 24, "positions_from_the_learned_potential_A": [[1.91, 1.08, 6.95], [-3.76, 6.55, 8.56], [0.02, 2.18, 10.19], [1.92, 1.09, 13.52], [-0.05, 0.12, 15.05], [0.07, 2.24, 16.78], [0.02, 4.36, 6.95], [-1.87, 3.28, 8.56], [-1.88, 5.46, 10.19], [0.05, 4.28, 13.53], [-1.87, 3.27, 15.14], [-1.95, 5.47, 16.79], [5.7, 1.08, 6.95], [0.02, 6.55, 8.56], [3.8, 2.18, 10.19], [5.62, 1.1, 13.54], [-0.05, 6.43, 15.05], [3.84, 2.1, 16.78], [3.81, 4.36, 6.95], [1.91, 3.28, 8.56], [1.91, 5.46, 10.19], [3.86, 4.43, 13.53], [2.06, 3.27, 15.05], [1.92, 5.45, 16.76], [4.46, 1.08, 33.37], [3.2, 3.26, 32.28], [-1.86, 3.26, 31.57], [4.45, 1.08, 30.71], [3.19, 3.26, 29.67], [4.45, 1.08, 28.12], [3.19, 3.26, 27.0], [-1.86, 3.26, 26.25], [4.45, 1.08, 25.5], [3.19, 3.26, 24.38], [4.41, 1.14, 22.88], [3.21, 3.22, 21.7], [-1.86, 3.26, 20.8], [4.48, 1.02, 20.35], [3.03, 3.58, 19.08], [0.67, 3.26, 33.37], [-0.59, 5.45, 32.28], [1.93, 5.45, 31.57], [0.67, 3.26, 30.71], [-0.6, 5.45, 29.67], [0.66, 3.26, 28.12], [-0.6, 5.45, 27.0], [1.93, 5.45, 26.25], [0.66, 3.26, 25.5], [-0.6, 5.45, 24.38], [0.63, 3.21, 22.88], [-0.64, 5.45, 21.7], [1.93, 5.45, 21.29], [0.7, 3.32, 20.35], [-0.24, 5.43, 19.08], [-3.11, 5.45, 33.37], [-0.59, 1.08, 32.28], [1.93, 1.07, 31.57], [-3.12, 5.45, 30.71], [-0.6, 1.08, 29.67], [-3.12, 5.45, 28.12], [-0.6, 1.08, 27.0], [1.93, 1.08, 26.25], [-3.12, 5.45, 25.5], [-0.6, 1.08, 24.38], [-3.05, 5.45, 22.88], [-0.57, 1.12, 21.7], [1.93, 1.08, 20.79], [4.39, 5.46, 20.35], [6.79, 0.78, 19.08]], "relaxed_positions_A": [[1.91, 1.08, 6.95], [-3.76, 6.55, 8.56], [0.02, 2.18, 10.19], [1.91, 1.08, 13.6], [-0.05, 0.12, 15.12], [0.08, 2.25, 16.85], [0.02, 4.36, 6.95], [-1.87, 3.28, 8.56], [-1.88, 5.46, 10.19], [0.06, 4.27, 13.61], [-1.87, 3.27, 15.22], [-1.96, 5.45, 16.88], [5.7, 1.08, 6.95], [0.02, 6.55, 8.56], [3.8, 2.18, 10.19], [5.6, 1.1, 13.62], [-0.06, 6.42, 15.13], [3.86, 2.09, 16.86], [3.81, 4.36, 6.95], [1.91, 3.28, 8.56], [1.91, 5.46, 10.19], [3.87, 4.44, 13.61], [2.07, 3.26, 15.12], [1.93, 5.45, 16.84], [4.46, 1.08, 33.39], [3.2, 3.26, 32.3], [-1.85, 3.26, 31.59], [4.45, 1.07, 30.73], [3.19, 3.26, 29.69], [4.45, 1.08, 28.14], [3.19, 3.26, 27.02], [-1.86, 3.26, 26.27], [4.45, 1.08, 25.52], [3.19, 3.26, 24.4], [4.42, 1.14, 22.89], [3.22, 3.23, 21.68], [-1.86, 3.27, 20.8], [4.5, 1.02, 20.38], [2.99, 3.6, 19.09], [0.67, 3.26, 33.39], [-0.59, 5.45, 32.3], [1.93, 5.44, 31.59], [0.67, 3.26, 30.73], [-0.59, 5.45, 29.69], [0.67, 3.26, 28.14], [-0.6, 5.45, 27.02], [1.93, 5.45, 26.27], [0.67, 3.26, 25.52], [-0.6, 5.45, 24.4], [0.64, 3.21, 22.9], [-0.64, 5.45, 21.68], [1.93, 5.45, 21.33], [0.7, 3.34, 20.39], [-0.2, 5.46, 19.09], [-3.11, 5.45, 33.39], [-0.59, 1.07, 32.3], [1.93, 1.07, 31.59], [-3.12, 5.45, 30.73], [-0.59, 1.08, 29.69], [-3.12, 5.45, 28.14], [-0.6, 1.08, 27.02], [1.93, 1.08, 26.27], [-3.12, 5.45, 25.52], [-0.6, 1.08, 24.4], [-3.05, 5.45, 22.89], [-0.57, 1.13, 21.69], [1.93, 1.08, 20.79], [4.38, 5.45, 20.37], [6.79, 0.75, 19.09]], "largest_force_eV_per_A": 0.019}, "run_times": ["structure search with the learned potential PET-MAD and D3 (69 atoms): 83 s on 16 vCPUs (Intel Xeon).", "r²SCAN+rVV10 relaxation of a slab in our DFT code, 3 runs (24 to 69 atoms): 60 to 235 s each on 16 vCPUs (AMD EPYC).", "r²SCAN+rVV10 single point of a slab in our DFT code, 3 runs (24 to 69 atoms): 26 to 283 s each on 16 vCPUs (AMD EPYC)."]}